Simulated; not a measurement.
{"formula": "K2ReOBr5", "space_group": "I4mm", "property": "orbital make-up of the electronic states", "method": {"name": "r²SCAN+rVV10, with Löwdin's projections of the states", "program": "our DFT code", "known_error": "In our tests on 61 crystals, our DFT code and VASP agreed within 0.05 eV on a centre and 1 point on a share nine times in ten, but another choice of orbitals often changes a share by 10 to 60% of itself, and typically moves a centre by 0.1 eV, or by 0.3 for an early metal's d and 0.7 for a metal's p."}, "notes": ["Our DFT code projects the states on free atoms' orbitals, made orthogonal by Löwdin's method, and our own script averages over energy, so counts and shares are approximate.", "A shell's centre is the mean energy of the middle 80% of its filled states, over all its element's atoms, and its marks are the means around their 10% and 90% points. Its count includes its share of the bonds, so a formally empty shell has one too.", "What a shell has below the lowest energy that is counted, as in the 2s bands of N, O and F, is left out, so its count can be short.", "Energies are from the valence-band top, and states are counted down to −12 eV, or −17 for K 3p. A shell may have gaps between its marks, so its centre is a mean and needn't be a level. Weight in a distant band can pull a mark far out, and the centre too.", "The shares of the highest filled and the lowest empty state are means over any states that are degenerate with them. Those within 0.3 eV can differ, since a flatter band nearby can outweigh that state.", "The rest of the states lies in shells that aren't named, such as most elements' outer s, or in no orbital, as between the atoms. Most metals' empty p shells aren't projected on, so their neighbours' counts and shares take in part of that weight.", "These states are calculated without spin–orbit coupling, which would split Br 4p and Re 5d."], "caution": "The crystal's structure or ground state is in some doubt; see the notes after the results.", "values": {"filled_shells": {"K 3p": {"electrons_per_atom": 6.0, "centre_eV": -13.53, "lower_mark_eV": -13.6, "upper_mark_eV": -13.5}, "Re 5d": {"electrons_per_atom": 4.9, "centre_eV": -3.94, "lower_mark_eV": -6.2, "upper_mark_eV": -0.2}, "O 2p": {"electrons_per_atom": 4.4, "centre_eV": -5.66, "lower_mark_eV": -6.4, "upper_mark_eV": -2.9}, "Br 4p": {"electrons_per_atom": 5.4, "centre_eV": -2.83, "lower_mark_eV": -4.7, "upper_mark_eV": -1.4}}, "shares_within_0.3_eV_of_the_valence_band_top_percent": {"Re 5d": 66, "Br 4p": 31, "the rest": 2}, "shares_within_0.3_eV_of_the_conduction_band_bottom_percent": {"Re 5d": 60, "O 2p": 25, "Br 4p": 11, "the rest": 3}, "shares_of_the_highest_filled_state_percent": {"Re 5d": 64, "Br 4p": 35, "the rest": 1}, "shares_of_the_lowest_empty_state_percent": {"Re 5d": 61, "O 2p": 27, "Br 4p": 7, "the rest": 5}}, "structure": {"cell": {"a": 7.535, "c": 9.045}, "sites": [["K", "4b", 0, 0.5, 0], ["Re", "2a", 0, 0, 0.2247], ["O", "2a", 0, 0, 0.0395], ["Br", "2a", 0, 0, 0.5115], ["Br", "8c", 0.2375, 0.2375, 0.2488]], "relaxed_in": "r²SCAN+rVV10", "starting_structure": "a calculated one from the Alexandria database"}, "ground_state": {"method": "r²SCAN+rVV10", "program": "our DFT code", "energy_above_hull_meV_per_atom": 68, "magnetic_order": "none"}, "notes_on_the_results": {"notes": ["The highest energy at which K 3p holds most of the states is −13.46 eV, and the next band begins 6.90 eV above that.", "The remaining notes are on the crystal's structure and ground state.", "At its size, the gap in r²SCAN+rVV10 is typically 20 to 40% too narrow, by our tests, and can be under half the real one."]}, "run_times": {"this_property": ["Our DFT code, r²SCAN+rVV10 single point with density of states (9 atoms, 5×5×5 k-mesh, 11×11×11 k-mesh for the density of states): 29 s on 16 vCPUs (Intel Xeon)."]}}